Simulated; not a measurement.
{"formula": "CaGeO3", "space_group": "C2/c", "property": "Bader charges", "method": {"name": "r²SCAN, with Bader's analysis of the density", "program": "our DFT code", "known_error": "In our tests on over 100 crystals, our DFT code's and VASP's mean charges of an element differed by 0.01 e in the median, and by about 0.3 e at most, in perchlorates, where our DFT code's match a calculation with all the electrons."}, "notes": ["A Bader charge is not an oxidation state: in a salt it's usually smaller, and in an alloy it also counts how the atoms share the space.", "Our own script averages the atoms' charges, and gives any maximum of the density on a bond between two like atoms of a non-metal or metalloid to those atoms.", "The remaining notes are on the crystal's structure and ground state.", "The gap in r²SCAN is typically 20 to 30% too narrow, by our tests."], "structure": {"cell": {"a": 11.96, "b": 6.927, "c": 10.952, "beta": 110.77}, "sites": [["Ca", "4c", 0.25, 0.25, 0], ["Ca", "8f", 0.0858, 0.2445, 0.4993], ["Ge", "4e", 0, 0.854, 0.25], ["Ge", "8f", 0.1345, 0.4468, 0.2451], ["O", "4e", 0, 0.3375, 0.25], ["O", "8f", 0.0534, 0.0539, 0.9045], ["O", "8f", 0.1223, 0.2953, 0.7483], ["O", "8f", 0.1249, 0.4043, 0.0869], ["O", "8f", 0.233, 0.3988, 0.3985]], "relaxed_in": "r²SCAN", "starting_structure": "a calculated one from the Alexandria database"}, "values": {"mean_charges_e": {"Ca": 1.65, "Ge": 2.42, "O": -1.36}, "mean_basin_volumes_Å3": {"Ca": 12.2, "Ge": 8.7, "O": 16.5}}, "ground_state": {"method": "r²SCAN", "program": "our DFT code", "energy_above_hull_meV_per_atom": 39, "magnetic_order": "none"}, "notes_on_the_results": {"notes": ["The remaining notes are on the crystal's structure and ground state.", "The crystal lies 39 meV per atom above another structure of this formula, one from the Materials Project in space group I4_1/a."]}, "run_times": {"this_property": ["Our DFT code, r²SCAN single point with Bader charges (30 atoms, 96 k-points): 16 s on 16 vCPUs (AMD EPYC)."]}}